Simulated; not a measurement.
{"formula": "Mg2SeS", "space_group": "P3m1", "property": "point defect", "of": {"defect": "Mn on Mg's site", "site": ["Mg", "1b", "1/3", "2/3", 0.4769]}, "method": {"name": "r²SCAN supercell at one k-point, searched from several starting structures in PBEsol, corrected for its size, and set against HSE06's band edges", "program": "VASP 6.6.1, with our DFT code for the band edges and the permittivity, and pydefect 0.10.1 for the correction", "known_error": "Twenty-nine levels of Ti to Cu, nearly all in tetrahedral semiconductors, were 0.2 eV from measured ones on average, but both in gaps of over 3.5 eV were 0.8 too high; formation energies were 0.5 eV off for Schottky and Frenkel pairs, nearly all in halides, and a like calculation of neutral oxygen vacancies was 0.8 eV off."}, "notes": ["Aligned by the mean electrostatic potential, HSE06's valence-band top lies 0.37 eV below r²SCAN's, and its conduction-band bottom 0.04 eV below r²SCAN's, whose gap is 3.52 eV with the supercell's settings. Unless it is said below, a deep level stays put while those edges move, so its depth changes by that edge's shift.", "Where Mn has a partly filled d or f shell, its levels are less sure, since r²SCAN misplaces such a shell.", "The remaining notes are on the crystal's structure and ground state.", "The gap in r²SCAN is typically 20 to 30% too narrow, by our tests."], "caution": "Some of these results are doubtful; see the notes after them.", "structure": {"cell": {"a": 4.123, "c": 6.64}, "sites": [["Mg", "1a", 0, 0, 0], ["Mg", "1b", "1/3", "2/3", 0.4769], ["Se", "1a", 0, 0, 0.6111], ["S", "1b", "1/3", "2/3", 0.1073]], "relaxed_in": "r²SCAN", "starting_structure": "a calculated one from the Open Quantum Materials Database"}, "values": {"host_band_gap_eV": 3.86, "stable_charges": [1, 0], "transition_levels": [{"charges": "+1/0", "above_valence_band_eV": 0.52, "below_conduction_band_eV": 3.34}], "formation_energy_with_fermi_level_at_valence_band_top_eV": {"+3": 0.51, "+2": -0.27, "+1": -0.46, "0": 0.06, "-1": 4.69}, "formation_energy_with_fermi_level_in_mid_gap_eV": 0.06, "growth_for_these_energies": {"favours_the_defect": "most", "chemical_potentials_from_elements_at_0_K_eV": {"Mn": 0.0, "Mg": -1.06}, "in_equilibrium_with": ["the phases into which the crystal would decompose, in its place", "solid MgSe from the Materials Project", "solid MnSe from the Materials Project"]}, "unpaired_electrons": {"+1": 4, "0": 5}, "capture_of_a_carrier": {"charge_before": 1, "captures": "electron", "zero_phonon_line_eV": 3.34, "relaxation_energy_eV": 0.42, "mean_phonon_energy_meV": 33, "huang_rhys_factor": null, "classical_barrier_to_nonradiative_capture_eV": null, "emission_peak_if_radiative_eV": 2.92, "emission_width_at_300_K_eV": 0.37}}, "ground_state": {"method": "r²SCAN", "program": "our DFT code", "energy_above_hull_meV_per_atom": 21, "magnetic_order": "none"}, "notes_on_the_results": {"notes": ["Charges from +3 to −3 were calculated, in a supercell of 48 atoms whose images lie 10.6 Å apart. There, at one mean-value k-point, away from Γ, VASP relaxed 42 defect structures with PBEsol, and then, with r²SCAN, the best at each charge that the defect held. A relaxation stops, often at its first step in the second functional, once it is predicted to gain under 4 meV more in the first or 8 meV in the second, and that gain is counted. One that runs out of steps may have up to 50 meV left. The size correction (after Kumagai and Oba) uses a static permittivity of 6.4 to 7.0 by axis. Of two sites it is on the one that is lowest at a charge of +3, by 0.69 eV in PBEsol. Its other charges were started only there, and on another site its levels may differ.", "At a charge of +1, with four unpaired electrons and 93% of the atoms' spin on one Mn, it has 1 S at 2.37 Å and 3 Se at 2.45 to 2.48 Å, where Mg had 1 S at 2.45 Å and 3 Se at 2.54 Å. At a charge of 0, with five unpaired electrons and 98% of the atoms' spin on one Mn, it has 1 S at 2.42 Å and 3 Se at 2.55 Å, where Mg had 1 S at 2.45 Å and 3 Se at 2.54 Å.", "These energies put the crystal 21 meV per atom above its competing phases of other formulas, which is within the functional's error, so it is taken as level with them, which narrows the chemical potentials' range or fixes them.", "At a charge of +1 the defect can capture an electron from the conduction-band bottom, which frees 3.34 eV. The atoms then move, by 2.4 amu^½ Å in mass-weighted distance, and give 0.42 eV to phonons, so the emission peaks at 2.92 eV. Of that relaxation, 0.16 eV is the correction for the cell's size, mostly for the ions' polarisation beyond it. The motion and its forces are only those within the cell. By the forces that set off that motion, the phonons' mean energy is 33 meV. That makes the band 0.28 eV wide at half its height in the cold, and 0.37 eV at 300 K. The classical barrier to capture and the Huang–Rhys factor are too sensitive to the small forces that were left on the initial structure to be given. Any error in HSE06's gap passes into these energies. Stiff modes rule the phonons' mean energy, so a Huang–Rhys factor made from it would be a lower bound. This isn't the light of a transition within Mn's own d or f shells, which wasn't calculated. In our tests in GaN, this method's emission peaks were 0.15 to 0.9 eV too low.", "With the Fermi level at the valence-band top, the formation energy is 9.66 eV at a charge of −2 and 14.84 eV at −3. By these runs those charges are never stable, and in a larger cell the defect may not keep them.", "Elemental Mn is taken as antiferromagnetic, body-centred cubic δ-Mn. That came out below α-Mn, the real form at room temperature, in the collinear magnetic orders that we calculated. With the Fermi level less than 0.46 eV above the valence-band top its energy is below zero, so it would form until it had pushed the Fermi level back.", "The size correction reaches 2.2 eV, so the energy at a charge of +3 is less sure. Only the nearest neighbours are listed, so longer bonds may be left out. HSE06 often makes so wide a gap too narrow, by a few tenths of an eV or, in the widest, by over 2 eV, so levels may lie further from one edge or both than is given, and one just inside the true gap may be missed. The edges' error also passes into the formation energies of charged states, and of those with a shallow or localised carrier."]}, "run_times": {"this_property": ["Our DFT code, r²SCAN single point (4 atoms, 144 k-points): 3 s on 4 vCPUs (AMD EPYC).", "Our DFT code, HSE06 single point with band energies (4 atoms, 75 k-points, bands at 1 k-point): 10 s on 16 vCPUs (AMD EPYC).", "Our DFT code, r²SCAN single point with band energies (4 atoms, 240 k-points, bands at 4 k-points): 6 s on 4 vCPUs (AMD EPYC).", "Our DFT code, r²SCAN DFPT Γ-point phonons, permittivity and Born charges with their ground state (4 atoms, 144 k-points, further k-points of its own for the field's response): 18 s on 4 vCPUs (AMD EPYC).", "pydefect, finite-size charge corrections, 45 runs: 2 to 3 s each on 4 vCPUs (AMD EPYC), summing to 1.8 min.", "Its runs, timed or not, include those on the perfect crystal, and any on an element, but not those behind its hull of competing phases."]}}